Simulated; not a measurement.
{"formula": "C20H16Cl2N2O4Zn2", "space_group": "P-1", "property": "band gap", "method": {"name": "HSE06, without phonons or spin–orbit coupling, but for the values that name the coupling", "program": "dft"}, "notes": ["HSE06's band edges were sought on its k-mesh, at points where the ground state's bands lie at or near their edges, and where its own levels pointed to a narrower gap. So a place that symmetry doesn't fix is usually taken from those bands, and is only rough.", "Coordinates of k are in the reciprocal axes of the conventional cell."], "values": {"band_gap_eV": 4.46, "gap_type": "indirect, but nearly direct", "valence_top_at": "zone-boundary point k = (0.5, 0.5, 0.5)", "conduction_bottom_at": "zone-boundary point k = (0, 0.5, 0)", "least_direct_gap_eV": 4.48, "least_direct_gap_at": "near k = (0.21, −0.38, 0.15)", "band_gap_with_spin_orbit_eV": 4.46}, "structure": {"cell": {"a": 7.084, "b": 7.291, "c": 9.985, "alpha": 75.5, "beta": 74.59, "gamma": 85.31}, "sites": [["N", "2i", 0.2428, 0.1071, 0.2744], ["H", "2i", 0.028, 0.7691, 0.7379], ["H", "2i", 0.1111, 0.4562, 0.6174], ["H", "2i", 0.1285, 0.3262, 0.8984], ["H", "2i", 0.192, 0.3899, 0.4555], ["H", "2i", 0.2098, 0.0668, 0.6232], ["H", "2i", 0.3415, 0.6516, 0.4077], ["H", "2i", 0.3547, 0.0554, 0.9495], ["H", "2i", 0.498, 0.9609, 0.298], ["Zn", "2i", 0.3977, 0.3423, 0.1748], ["C", "2i", 0.052, 0.0682, 0.6409], ["C", "2i", 0.0478, 0.0992, 0.2962], ["C", "2i", 0.0497, 0.7638, 0.4006], ["C", "2i", 0.0589, 0.418, 0.5339], ["C", "2i", 0.0731, 0.1835, 0.9424], ["C", "2i", 0.1274, 0.8482, 0.027], ["C", "2i", 0.1997, 0.0316, 0.9695], ["C", "2i", 0.2518, 0.7745, 0.3778], ["C", "2i", 0.2647, 0.6878, 0.0577], ["C", "2i", 0.3415, 0.9473, 0.3157], ["O", "2i", 0.1939, 0.5312, 0.136], ["O", "2i", 0.4475, 0.7132, 0.0078], ["Cl", "2i", 0.3979, 0.6215, 0.7013]], "relaxed_in": "r²SCAN+rVV10", "starting_structure": "a measured one from the Crystallography Open Database"}, "ground_state": {"method": "r²SCAN+rVV10", "program": "dft", "energy_above_hull_meV_per_atom": 171, "band_gap_eV": 3.66, "magnetic_order": "none"}, "notes_on_the_results": {"notes": ["Spin–orbit coupling doesn't change the gap in r²SCAN on this structure, and so is taken not to change HSE06's."], "on_the_method": {"known_error": "In our tests on crystals other than halides to which it gave 4 to 6 eV, HSE06 missed 14 measured band gaps by 0.4 eV on average, nearly always too narrow, and 28 edges of absorption by as much, either way."}}, "run_times": {"this_property": ["HSE06 single point with band energies (46 atoms, 18 k-points, bands at 9 k-points): 47 s on 16 vCPUs (AMD EPYC).", "r²SCAN single point, 2 runs (46 atoms): 9 s (24 k-points) and 17 s (100 k-points) on 16 vCPUs (AMD EPYC).", "r²SCAN single point with band energies, 3 runs (46 atoms, 24 k-points): from 10 s (bands at 15 k-points) to 36 s (bands at 108 k-points) on 16 vCPUs (AMD EPYC), summing to 63 s.", "r²SCAN+SOC single point with band energies (46 atoms, 24 k-points, with a search for the band edges over many further k-points): 33 s on 16 vCPUs (AMD EPYC).", "Together these used 45 vCPU-minutes.", "Of these, the runs added for a study of the band edges with spin–orbit coupling (methods run: r²SCAN, r²SCAN+SOC) used 33 vCPU-minutes.", "A calculation may also rest on runs that weren't added for it."]}}